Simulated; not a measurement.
{"formula": "VPt9Zn2", "space_group": "P4/mmm", "property": "magnetocrystalline anisotropy and orbital moments", "method": {"name": "r²SCAN with spin–orbit coupling, in the projected form, by second variation, summed by tetrahedra", "program": "dft", "known_error": "On 20 ferromagnetic metals in our tests, given their measured structures and orders, it had the measured easy direction for 16 and the anisotropy constant within a factor of two for 10, but another order can reverse its sign. r²SCAN has no unique form for spins that can tilt. On 60 random magnets with small cells, in the DFT code but with smearing, older PAW data and coarser k-meshes, the spin–orbit part in its multicollinear form, which we trust less, differed from the projected form's by a median of 21%, and had the other sign for 6. In the projected form, second variation came within 10% of self-consistent runs for 56 of the 58 of those that had both."}, "notes": ["In the calculated order, spins are opposed in all of the V–V pairs at 3.89 Å and in none at 5.50 Å. The real crystal's pattern can be another.", "With so heavy an element, second variation can be a third off a self-consistent result.", "The anisotropy is for 0 K, and includes the dipolar energy. We haven't tested the orbital moments against measurements.", "The remaining notes are on the crystal's structure and ground state.", "r²SCAN can give a metal moments that are too large, or that the real one lacks, and can choose the wrong order."], "caution": "The crystal's structure or ground state is in some doubt; see the notes after the results.", "structure": {"cell": {"a": 3.892, "c": 11.658}, "sites": [["V", "1a", 0, 0, 0], ["Pt", "1c", 0.5, 0.5, 0], ["Pt", "2e", 0, 0.5, 0.5], ["Pt", "2h", 0.5, 0.5, 0.3322], ["Pt", "4i", 0, 0.5, 0.1633], ["Zn", "2g", 0, 0, 0.3364]], "relaxed_in": "r²SCAN", "starting_structure": "a calculated one from the Alexandria database"}, "values": {"anisotropy_constant_MJ_per_m3": -0.28, "anisotropy_energy_meV_per_magnetic_atom": -0.31, "easy_plane_at_right_angles_to": "c", "direction_is_clear_of_the_k_point_error": true, "orbital_moments_μB": {"spins along c": {"V": 0.044}, "spins along a": {"V": 0.068}}}, "ground_state": {"method": "r²SCAN", "program": "dft", "energy_above_hull_meV_per_atom": 0, "magnetic_order": "antiferromagnetic", "kind_of_order_is_decided_in_this_method": false}, "notes_on_the_results": {"notes": ["Spin–orbit coupling is added to the collinear state by second variation. In r²SCAN the spin moments within atomic spheres are V ±1.09 μB.", "The spins lie in the plane at right angles to c. Along c they cost 0.306 meV per magnetic atom more, so K = −0.277 MJ/m³, to within about 0.035 from the k-points and how they are summed.", "In meV per magnetic atom, the energy along a less that along c is made of −0.315 from spin–orbit coupling in second variation with smearing, +0.008 from removing the smearing and +0.002 from the dipolar fields between the atoms (without a sample's shape). Half the change in each element's spin–orbit energy is V +0.103, Pt −0.625, Zn −0.005. That splits what two elements cause together equally between them, and would add up to the first part if second order were exact. Here the shares add up to −0.527, which is far from it, so they are at best a rough guide to which element causes the anisotropy.", "Orbital moments are means over a site's atoms, projected on orthogonalised (Löwdin) atomic orbitals, in second variation, and positive where parallel to the atom's spin.", "The dipolar part is summed over the spin density of the run without spin–orbit coupling. It leaves out each atom's field on itself, taking an atom to be all the points that lie nearest to it.", "In its projected form, r²SCAN sees the spin density only along the direction that is being tested, so a tilt of the spins away from that direction has no exchange field.", "By the DFT code's own check, second variation's spin–orbit part may be off even in sign, through terms of higher order in the coupling or too coarse a k-mesh.", "The finest k-mesh has 1,024 points. The directions' energies are summed on it by tetrahedra, which have no smearing but converge more slowly with the k-mesh. The density, the spin and orbital moments and the elements' shares have a Gaussian smearing of 0.1 eV. The PAW data and the cutoff, of 627 eV, are the defaults of the DFT code.", "The remaining notes are on the crystal's structure and ground state.", "The magnetic order is undecided, since the lowest states are too close to rank with confidence."]}, "run_times": {"this_property": ["r²SCAN single point (24 atoms, 128 k-points, spin-polarised): 1.8 min on 8 vCPUs (Intel Xeon).", "NumPy and SciPy, dipolar sum over the spin density: 31 s on 8 vCPUs (Intel Xeon).", "r²SCAN single point with force-theorem magnetic anisotropy, continued from the converged state, 2 runs (24 atoms, 128 k-points, spin-polarised): 5.0 min and 15 min (1,024-point k-mesh for the non-self-consistent bands) on 8 vCPUs (Intel Xeon).", "Together these used 3.0 vCPU-hours."]}}